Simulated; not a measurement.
{"formula": "K2Ac2US6", "space_group": "C2/m", "property": "band gap", "method": {"name": "HSE06, without phonons or spin–orbit coupling", "program": "dft", "known_error": "We have no test on such magnets, and in our tests on four magnetic dioxides of actinides HSE06 missed the measured gap by 0.3 eV on average."}, "notes": ["The least direct gap is taken within one spin.", "HSE06's band edges were sought on its k-mesh, at points where the ground state's bands lie at or near their edges, and where its own levels pointed to a narrower gap. So a place that symmetry doesn't fix is usually taken from those bands, and is only rough.", "Spin–orbit coupling, which is left out, splits a partly filled f shell, and may change this gap markedly.", "Coordinates of k are in the reciprocal axes of the conventional cell.", "The remaining notes are on the crystal's structure and ground state.", "A partly filled 5f shell has several states in r²SCAN, and a calculation can end in one that is up to 0.1 eV per atom above the lowest, with another gap and another ranking of the magnetic orders.", "The ground state's moments on uranium are the spins alone, without the orbital moments that spin–orbit coupling brings. The real moments on uranium, and their order, may be quite different, or they may vanish.", "r²SCAN puts the filled 5f levels of uranium too high and the empty ones too low, so the real gap may be much wider than r²SCAN's.", "r²SCAN+rVV10 can choose the wrong magnetic order, or give one to a crystal that really has none."], "caution": "Some of these results are doubtful; see the notes after them.", "structure": {"cell": {"a": 7.508, "b": 12.771, "c": 7.707, "beta": 108.58}, "sites": [["K", "4g", 0, 0.1699, 0], ["Ac", "4h", 0, 0.3347, 0.5], ["U", "2c", 0, 0, 0.5], ["S", "4i", 0.2319, 0, 0.2945], ["S", "8j", 0.2225, 0.1573, 0.7063]], "relaxed_in": "r²SCAN+rVV10", "starting_structure": "a calculated one from the Alexandria database"}, "values": {"band_gap_eV": 2.77, "gap_type": "indirect", "valence_top_at": "near k = (0.67, 0, −0.33)", "conduction_bottom_at": "zone-boundary point k = (0, 1, 0.5)", "least_direct_gap_eV": 2.81, "least_direct_gap_at": "zone-boundary point k = (0, 1, 0)", "band_gap_with_spin_orbit_eV": null}, "ground_state": {"method": "r²SCAN+rVV10", "program": "dft", "energy_above_hull_meV_per_atom": 92, "band_gap_eV": 0.82, "band_gap_with_spin_orbit_eV": 0.75, "magnetic_order": "ferromagnetic", "kind_of_order_is_decided_in_this_method": false}, "notes_on_the_results": {"notes": ["At their nearest, the two edges' k-points lie 0.28 Å⁻¹ apart.", "Both edges belong to the majority spin.", "HSE06's state is the lower of two that were found with the d or f orbitals filled differently, by 2 meV per atom.", "HSE06 with spin–orbit coupling isn't set up here for magnets. The change that the coupling makes in r²SCAN+rVV10 would leave a gap of 2.70 eV, but what it does to this partly filled shell there needn't hold in HSE06.", "The remaining notes are on the crystal's structure and ground state.", "The magnetic order is undecided, since the lowest states are too close to rank with confidence. The spins lie 7.4 Å or more apart and hardly couple, so they would be paramagnetic at all but the lowest temperatures."]}, "run_times": {"this_property": ["HSE06 single point with band energies, 2 runs (11 atoms, 3×3×3 k-mesh, bands at 12 k-points, spin-polarised): 13 to 29 min each on 32 vCPUs (Intel Xeon).", "PBEsol+U single point, 2 runs (11 atoms, 8 k-points, spin-polarised): 16 to 30 s each on 4 vCPUs (Intel Xeon).", "PBEsol+U search for the lowest filling of the orbitals (11 atoms, 8 k-points, spin-polarised, light settings): 3.0 min on 4 vCPUs (Intel Xeon).", "Together these used 22 vCPU-hours."]}}